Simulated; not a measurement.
{"formula": "K2ZnSe2", "space_group": "Ibam", "property": "refractive index and optical absorption", "method": {"name": "r²SCAN+rVV10 by independent particles, moved to HSE06's gap, without excitons, local fields, phonons or spin–orbit coupling", "program": "dft", "known_error": "In our tests on 54 crystals with direct gaps over 1.2 eV, it missed the refractive index measured below the gap by 3% on average, while Abbe numbers were about a quarter too high, and absorption near the edge was often only half the measured."}, "notes": ["The onsets share the error of HSE06's gap. In our tests on 150 semiconductors to which it gave 1 to 4 eV, HSE06 missed the measured gap by 0.3 eV on average, and was up to about 1 eV too narrow in ionic ones.", "The remaining notes are on the crystal's structure and ground state.", "The gap in r²SCAN+rVV10 is typically 20 to 30% too narrow, by our tests."], "caution": "Some of these results are doubtful; see the notes after them.", "values": {"refractive_index_at_long_wavelengths": 2.06, "electronic_permittivity": 4.24, "refractive_index_at_589_nm": 2.15, "refractive_index_at_589_nm_by_polarisation": {"along a": 2.12, "along b": 2.13, "along c": 2.21}, "birefringence_at_long_wavelengths": 0.084, "birefringence_at_589_nm": 0.096, "abbe_number": 15, "onset_of_direct_absorption_at_1_per_μm_eV": 3.33, "onset_above_band_gap_eV": 0.03, "onset_of_direct_absorption_at_10_per_μm_eV": 4.12, "direct_absorption_at_589_nm_per_μm": 0, "efficiency_of_an_ideal_solar_cell_0.5_μm_thick_by_direct_absorption_percent": 2.1}, "structure": {"cell": {"a": 6.851, "b": 13.095, "c": 6.401}, "sites": [["K", "8j", 0.174, 0.356, 0], ["Zn", "4a", 0, 0, 0.25], ["Se", "8j", 0.1924, 0.105, 0]], "relaxed_in": "r²SCAN+rVV10", "starting_structure": "a calculated one from the Materials Project"}, "ground_state": {"method": "r²SCAN+rVV10", "program": "dft", "energy_above_hull_meV_per_atom": 0, "magnetic_order": "none"}, "notes_on_the_results": {"notes": ["Every transition is moved up by 0.50 eV, which makes the least direct gap 3.30 eV, as in HSE06. That is also its band gap.", "The transition across r²SCAN+rVV10's least direct gap, at Γ, is allowed: its Kane energy 2|p|²/m is 5.18 eV, as a mean over polarisations (7.9 along a, 7.7 along b and 0.00 along c). That is summed over the 2 transitions within about 0.03 eV of the lowest. Another strong transition lies only 0.08 eV higher, and isn't counted.", "The polarisations' onsets lie close together: their spread, from where one reaches 1 per μm to where all do, is 0.08 eV.", "Up to 10 eV, the mean ε₂, smoothed by 0.1 eV, has a peak of 8.8 at 5.9 eV.", "Spin–orbit coupling, which is left out, narrows the least direct gap by 0.12 eV, and may move the onsets by as much."]}, "run_times": {"this_property": ["HSE06 single point with band energies (10 atoms, 32 k-points, bands at 3 k-points): 18 s on 16 vCPUs (Intel Xeon).", "r²SCAN+rVV10 single point with independent-particle optics (10 atoms, 72 k-points, 36-point k-mesh for the optics, 114 bands, k·p interpolation between the k-points): 36 s on 4 vCPUs (AMD EPYC).", "r²SCAN+rVV10 single point with independent-particle optics (10 atoms, 72 k-points, 1 k-point for the optics, 22 empty bands): 41 s on 4 vCPUs (Intel Xeon).", "Together these used 9.9 vCPU-minutes."]}}